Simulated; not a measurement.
{"formula": "KMnF4", "space_group": "P2_1/c", "property": "phonon spectrum", "method": {"name": "harmonic phonons by finite displacements in r²SCAN+U", "program": "The DFT code for the forces and phonopy 4.13 for the interpolation, with our own scripts for the force constants and sums", "known_error": "In our tests of r²SCAN on magnetic insulators, mostly with a U, the highest optical frequency at Γ, without any longitudinal shift, was typically 1% from the measured one and at worst 35% (17 crystals), and the entropy, which lacks the spins' part, up to 22% too low (4)."}, "notes": ["The force constants are from frozen waves at 8 distinct wavevectors, on a superlattice that is at least 11 Å across.", "The LO–TO splitting is from Born charges and ε∞ found by perturbation theory with PBEsol+U, on the crystal as relaxed in PBEsol+U, with a U of 3.9 eV on Mn, so the longitudinal modes and the highest frequency are less sure than the rest.", "The optical frequencies at Γ are without the shift of the longitudinal modes.", "The sums over the modes are given whether or not the crystal survives to each temperature, and leave out anharmonicity, thermal expansion and the spins' part.", "An instability between the calculated wavevectors could be missed, as could a weak one to a uniform strain.", "The Debye temperature is that of a Debye spectrum with the same mean frequency, and can lie far from the usual one, which rests on the sound waves.", "The dispersion's lines are in the reciprocal axes of the conventional cell, and run from Γ up to the wave that doubles the primitive cell. A point with * is interpolated, which is least sure for the lowest branches, and can make a real mode imaginary. At ζ = 0 the longitudinal modes have their shift for that direction.", "Wavevectors q are in the reciprocal axes of the conventional cell.", "The remaining notes are on the crystal's structure and ground state.", "In our tests on five chlorides and bromides, the gap in r²SCAN with a U was up to 1.5 eV too narrow. We have tested no fluoride, whose gap may be several eV too narrow.", "r²SCAN+U can choose the wrong magnetic order, or give one to a crystal that really has none."], "caution": "The crystal's structure or ground state is in some doubt; see the notes after the results.", "values": {"has_imaginary_modes": false, "highest_frequency_cm-1": 706, "optical_frequencies_at_gamma_cm-1": [29, 69, 79, 82, 88, 93, 107, 108, 112, 117, 119, 121, 121, 127, 130, 130, 133, 139, 144, 145, 150, 155, 160, 163, 165, 168, 174, 174, 176, 179, 190, 191, 194, 197, 203, 207, 227, 237, 237, 244, 247, 263, 268, 280, 282, 293, 296, 299, 302, 318, 325, 331, 335, 347, 422, 444, 455, 509, 517, 530, 536, 549, 551, 553, 556, 606, 618, 626, 637], "highest_longitudinal_frequency_at_gamma_cm-1": 704, "frequencies_at_zone_boundary_cm-1": {"q = (1/2, 0, 0)": [25, 54, 55, 70, 79, 80, 87, 93, 98, 101, 104, 108, 108, 113, 114, 116, 117, 119, 133, 137, 141, 141, 145, 149, 153, 154, 159, 162, 169, 169, 172, 177, 183, 189, 190, 191, 198, 210, 212, 225, 241, 245, 247, 249, 263, 270, 286, 288, 290, 298, 301, 305, 321, 324, 327, 331, 350, 411, 430, 441, 509, 517, 530, 534, 548, 549, 552, 558, 626, 640, 645, 706], "q = (0, 1/2, 0)": [46, 46, 52, 52, 86, 86, 90, 90, 100, 100, 103, 103, 116, 116, 122, 122, 124, 124, 131, 131, 142, 142, 149, 149, 162, 162, 164, 164, 172, 172, 174, 174, 187, 187, 189, 189, 198, 198, 208, 208, 244, 244, 265, 265, 276, 276, 286, 286, 298, 298, 299, 299, 315, 315, 333, 333, 383, 383, 448, 448, 526, 526, 535, 535, 552, 552, 571, 571, 613, 613, 637, 637], "q = (0, 0, 1/2)": [50, 50, 56, 56, 75, 75, 82, 82, 103, 103, 111, 111, 115, 115, 120, 120, 126, 126, 130, 130, 145, 145, 152, 152, 156, 156, 160, 160, 176, 176, 179, 179, 180, 180, 193, 193, 198, 198, 209, 209, 242, 242, 264, 264, 273, 273, 290, 290, 296, 296, 310, 310, 314, 314, 323, 323, 385, 385, 449, 449, 513, 513, 531, 531, 555, 555, 583, 583, 623, 623, 628, 628], "q = (1/2, 0, 1/2)": [55, 55, 65, 65, 87, 87, 93, 93, 97, 97, 109, 109, 112, 112, 122, 122, 127, 127, 131, 131, 138, 138, 145, 145, 151, 151, 161, 161, 167, 167, 171, 171, 180, 180, 196, 196, 201, 201, 212, 212, 244, 244, 268, 268, 272, 272, 289, 289, 295, 295, 303, 303, 311, 311, 324, 324, 384, 384, 432, 432, 512, 512, 513, 513, 554, 554, 580, 580, 634, 634, 672, 672], "q = (0, 1/2, 1/2)": [60, 60, 68, 68, 84, 84, 86, 86, 106, 106, 110, 110, 121, 121, 122, 122, 131, 131, 134, 134, 141, 141, 143, 143, 159, 159, 160, 160, 166, 166, 172, 172, 182, 182, 190, 190, 197, 197, 204, 204, 264, 264, 268, 268, 281, 281, 286, 286, 295, 295, 304, 304, 314, 314, 317, 317, 396, 396, 419, 419, 522, 522, 527, 527, 571, 571, 581, 581, 624, 624, 626, 626], "q = (1/2, 1/2, 0)": [62, 62, 75, 75, 81, 81, 93, 93, 97, 97, 104, 104, 108, 108, 116, 116, 125, 125, 133, 133, 141, 141, 149, 149, 151, 151, 164, 164, 167, 167, 171, 171, 183, 183, 193, 193, 198, 198, 212, 212, 249, 249, 262, 262, 274, 274, 285, 285, 295, 295, 302, 302, 311, 311, 329, 329, 385, 385, 433, 433, 503, 503, 532, 532, 552, 552, 570, 570, 635, 635, 672, 672], "q = (1/2, 1/2, 1/2)": [69, 69, 76, 76, 91, 91, 91, 91, 106, 106, 106, 106, 112, 112, 113, 113, 124, 124, 125, 125, 147, 147, 152, 152, 159, 159, 160, 160, 161, 161, 173, 173, 183, 183, 188, 188, 201, 201, 201, 201, 265, 265, 265, 265, 284, 284, 284, 284, 291, 291, 298, 298, 314, 314, 315, 315, 396, 396, 416, 416, 503, 503, 513, 513, 571, 571, 579, 579, 650, 650, 655, 655]}, "dispersion_cm-1": {"(ζ, 0, 0)": {"ζ = 0": [0, 0, 0, 29, 69, 79, 82, 88, 93, 108, 108, 112, 119, 121, 121, 127, 127, 130, 130, 133, 139, 145, 149, 150, 155, 160, 165, 168, 174, 174, 176, 179, 187, 190, 193, 194, 197, 203, 215, 227, 237, 237, 244, 247, 263, 268, 280, 282, 293, 296, 299, 302, 318, 329, 331, 335, 347, 422, 444, 455, 509, 522, 531, 536, 549, 551, 553, 556, 606, 618, 626, 704], "ζ = 1/4*": [15, 35, 43, 59, 75, 82, 85, 86, 93, 101, 104, 106, 115, 117, 119, 121, 123, 128, 132, 135, 142, 145, 148, 150, 151, 156, 162, 162, 169, 171, 178, 179, 185, 188, 191, 193, 202, 209, 209, 226, 239, 241, 245, 248, 263, 269, 283, 285, 292, 298, 301, 301, 320, 327, 328, 333, 349, 416, 436, 448, 509, 519, 531, 535, 548, 550, 552, 557, 617, 630, 635, 705], "ζ = 1/2": [25, 54, 55, 70, 79, 80, 87, 93, 98, 101, 104, 108, 108, 113, 114, 116, 117, 119, 133, 137, 141, 141, 145, 149, 153, 154, 159, 162, 169, 169, 172, 177, 183, 189, 190, 191, 198, 210, 212, 225, 241, 245, 247, 249, 263, 270, 286, 288, 290, 298, 301, 305, 321, 324, 327, 331, 350, 411, 430, 441, 509, 517, 530, 534, 548, 549, 552, 558, 626, 640, 645, 706]}, "(0, ζ, 0)": {"ζ = 0": [0, 0, 0, 29, 74, 79, 82, 88, 93, 107, 108, 112, 117, 121, 121, 123, 130, 130, 132, 133, 139, 144, 145, 150, 155, 160, 163, 165, 168, 174, 174, 176, 179, 190, 191, 197, 197, 204, 207, 227, 237, 240, 247, 263, 267, 279, 282, 293, 296, 299, 301, 302, 325, 325, 331, 336, 347, 422, 444, 455, 517, 530, 535, 549, 551, 553, 556, 561, 606, 619, 637, 638], "ζ = 1/4*": [21, 27, 53, 58, 65, 72, 87, 91, 95, 108, 111, 112, 113, 114, 122, 122, 125, 128, 129, 135, 136, 147, 149, 151, 153, 156, 166, 166, 171, 174, 176, 178, 183, 187, 189, 191, 196, 204, 206, 219, 241, 244, 253, 267, 268, 278, 282, 292, 293, 298, 300, 305, 317, 323, 330, 335, 358, 412, 443, 453, 520, 531, 533, 543, 550, 553, 560, 570, 608, 617, 637, 637], "ζ = 1/2": [46, 46, 52, 52, 86, 86, 90, 90, 100, 100, 103, 103, 116, 116, 122, 122, 124, 124, 131, 131, 142, 142, 149, 149, 162, 162, 164, 164, 172, 172, 174, 174, 187, 187, 189, 189, 198, 198, 208, 208, 244, 244, 265, 265, 276, 276, 286, 286, 298, 298, 299, 299, 315, 315, 333, 333, 383, 383, 448, 448, 526, 526, 535, 535, 552, 552, 571, 571, 613, 613, 637, 637]}, "(0, 0, ζ)": {"ζ = 0": [0, 0, 0, 29, 69, 79, 82, 88, 93, 108, 112, 113, 119, 120, 121, 121, 127, 130, 133, 137, 139, 145, 145, 150, 155, 160, 163, 165, 168, 174, 174, 176, 179, 190, 191, 194, 197, 203, 209, 227, 237, 237, 244, 262, 268, 280, 281, 293, 296, 299, 300, 302, 318, 327, 335, 339, 347, 422, 444, 455, 509, 518, 536, 549, 551, 553, 556, 577, 618, 624, 626, 637], "ζ = 1/4*": [26, 28, 49, 61, 70, 72, 79, 84, 96, 107, 109, 115, 117, 117, 122, 122, 125, 130, 132, 133, 140, 144, 146, 149, 155, 158, 162, 166, 170, 170, 173, 180, 185, 188, 192, 195, 197, 199, 204, 220, 239, 243, 251, 263, 270, 279, 282, 293, 295, 298, 302, 302, 320, 326, 328, 330, 358, 414, 442, 454, 510, 516, 528, 543, 553, 556, 567, 583, 621, 623, 625, 634], "ζ = 1/2": [50, 50, 56, 56, 75, 75, 82, 82, 103, 103, 111, 111, 115, 115, 120, 120, 126, 126, 130, 130, 145, 145, 152, 152, 156, 156, 160, 160, 176, 176, 179, 179, 180, 180, 193, 193, 198, 198, 209, 209, 242, 242, 264, 264, 273, 273, 290, 290, 296, 296, 310, 310, 314, 314, 323, 323, 385, 385, 449, 449, 513, 513, 531, 531, 555, 555, 583, 583, 623, 623, 628, 628]}}, "density_of_states": {"bin_width_cm-1": 40, "percent_of_modes": [1, 6, 14, 16, 15, 4, 8, 11, 3, 2, 3, 1, 3, 4, 4, 3, 2, 0]}, "mean_frequency_cm-1": 258, "mean_frequency_by_element_cm-1": {"K": 124, "Mn": 301, "F": 281}, "debye_temperature_of_the_mean_frequency_K": 496, "widest_gap_cm-1": 48, "branch_groups": [{"branches": 40, "range_cm-1": [0, 227], "kinetic_energy_percent": {"F": 57, "K": 30, "Mn": 13}}, {"branches": 20, "range_cm-1": [237, 455], "kinetic_energy_percent": {"F": 82, "Mn": 18}}, {"branches": 8, "range_cm-1": [503, 585], "kinetic_energy_percent": {"F": 80, "Mn": 20}}, {"branches": 4, "range_cm-1": [606, 706], "kinetic_energy_percent": {"F": 57, "Mn": 43}}], "zero_point_energy_meV_per_atom": 48.0, "vibrational_free_energy_meV_per_atom": {"50 K": 48, "100 K": 45, "200 K": 31, "298 K": 7, "600 K": -104, "1000 K": -308}, "vibrational_entropy_J_per_K_mol_atoms": {"50 K": 2.4, "100 K": 8.1, "200 K": 18.8, "298 K": 26.8, "600 K": 42.7, "1000 K": 55.1}, "isochoric_heat_capacity_J_per_K_mol_atoms": {"50 K": 5.1, "100 K": 11.9, "200 K": 18.5, "298 K": 21.3, "600 K": 23.9, "1000 K": 24.5}, "isochoric_specific_heat_at_298_K_J_per_g_K": 0.753, "mean_on_site_force_constant_N_per_m": {"K": 40, "Mn": 418, "F": 119}, "rms_displacement_along_one_axis_at_298_K_Å": {"K": 0.134, "Mn": 0.09, "F": 0.133}, "rms_displacement_along_one_axis_at_0_K_Å": {"K": 0.062, "Mn": 0.042, "F": 0.069}, "rms_displacement_by_axis_at_298_K_Å": {"K": {"a": 0.139, "b": 0.132, "c": 0.131}, "Mn": {"a": 0.097, "b": 0.089, "c": 0.084}, "F": {"a": 0.128, "b": 0.138, "c": 0.134}}}, "structure": {"cell": {"a": 5.753, "b": 7.673, "c": 7.731, "beta": 90.62}, "sites": [["K", "4e", 0.4867, 0.1932, 0.2466], ["Mn", "2a", 0, 0, 0], ["Mn", "2c", 0, 0, 0.5], ["F", "4e", 0.0978, 0.5205, 0.2332], ["F", "4e", 0.1214, 0.2305, 0.0018], ["F", "4e", 0.2907, 0.5624, 0.9338], ["F", "4e", 0.2896, 0.5785, 0.5555]], "relaxed_in": "r²SCAN+U (U = 1.7 eV on Mn)", "starting_structure": "a measured one from the Crystallography Open Database"}, "ground_state": {"method": "r²SCAN+U", "program": "dft", "energy_above_hull_meV_per_atom": 0, "magnetic_order": "ferromagnetic", "kind_of_order_is_decided_in_this_method": false}, "notes_on_the_results": {"notes": ["The zone's boundary is listed only where a wave doubles the cell. The softest mode there has 91% of its kinetic energy on F. F moves furthest.", "The forces are those of its calculated ferromagnetic order at 0 K.", "The remaining notes are on the crystal's structure and ground state.", "The magnetic order is undecided, since the lowest states are too close to rank with confidence."]}, "run_times": {"this_property": ["r²SCAN+U single point, 174 runs (spin-polarised): from 18 s (24 atoms, 64 k-points) to 95 s (48 atoms, 32 k-points) on 16 vCPUs, summing to 2.3 h.", "PBEsol+U single point, 4 runs (24 atoms, spin-polarised): from 11 s (16 k-points, light settings) to 26 s (36 k-points) on 4 vCPUs (AMD EPYC), summing to 74 s.", "PBEsol+U single point (24 atoms, 120 k-points, spin-polarised): 16 s on 16 vCPUs (AMD EPYC).", "PBEsol+U search for the lowest filling of the orbitals, 2 runs (24 atoms, 12 k-points, spin-polarised, light settings): 15 to 23 s each on 4 vCPUs (AMD EPYC).", "PBEsol+U relaxation (24 atoms, 36 k-points, spin-polarised, 6 steps): 18 s on 16 vCPUs (AMD EPYC).", "PBEsol+U single point with band energies, 2 runs (24 atoms, 120 k-points, spin-polarised): 21 s (bands at 35 k-points) and 27 s (bands at 74 k-points) on 16 vCPUs (AMD EPYC).", "PBEsol+U DFPT permittivity and Born charges with their ground state (24 atoms, 48 k-points, further k-points of its own for the field's response, spin-polarised): 63 s on 16 vCPUs (AMD EPYC).", "phonopy, phonon spectrum and thermal properties from given force constants (24 atoms): 6 s on 4 vCPUs (AMD EPYC).", "phonopy, phonon density of states from given force constants (24 atoms): 3 s on 4 vCPUs (AMD EPYC).", "phonopy, phonon dispersion from given force constants (24 atoms): 2 s on 4 vCPUs (AMD EPYC).", "Together these used 37 vCPU-hours."]}}